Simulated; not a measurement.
{"formula": "Fe3Sb(PO4)6", "space_group": "R3", "property": "magnetic moments under pressure", "method": {"name": "r²SCAN+U (U = 2.5 eV on Fe), from cells of slightly less and more volume with the shape and atoms relaxed, at 0 K", "program": "dft", "known_error": "In our tests of r²SCAN on three strongly magnetic metals, the net moment's fall with pressure was within 12% of the measured one in two of them, but three times too small in YFe₂, and in 29 crystals whose d ln m/d ln V was 1 or more, another meta-GGA found no magnetic order in half, and typically differed by a factor of two in the rest."}, "notes": ["The values leave out spin–orbit coupling.", "The remaining notes are on the crystal's structure and ground state.", "r²SCAN+U can choose the wrong magnetic order, or give one to a crystal that really has none."], "caution": "The crystal's structure or ground state is in some doubt; see the notes after the results.", "structure": {"cell": {"a": 8.402, "c": 22.066}, "sites": [["Fe", "3a", 0, 0, 0], ["Fe", "3a", 0, 0, 0.218], ["Fe", "3a", 0, 0, 0.5082], ["Sb", "3a", 0, 0, 0.7199], ["P", "9b", 0.052, 0.3824, 0.2768], ["P", "9b", 0.0431, 0.6645, 0.7784], ["O", "9b", 0.0242, 0.2032, 0.9482], ["O", "9b", -0.0287, 0.8013, 0.7729], ["O", "9b", 0.006, 0.8114, 0.0535], ["O", "9b", 0.0778, 0.2158, 0.5599], ["O", "9b", 0.0926, 0.2291, 0.2646], ["O", "9b", 0.1407, 0.4714, 0.3382], ["O", "9b", 0.1939, 0.7446, 0.124], ["O", "9b", 0.1865, 0.735, 0.829]], "relaxed_in": "r²SCAN+U (U = 2.5 eV on Fe)", "starting_structure": "a calculated one from the Alexandria database"}, "values": {"log_moment_slope_with_log_volume": 0.44, "hydrostatic_bulk_modulus_GPa": 41.4}, "ground_state": {"method": "r²SCAN+U", "program": "dft", "energy_above_hull_meV_per_atom": 121, "magnetic_order": "ferrimagnetic"}, "notes_on_the_results": {"notes": ["With 2% less and more volume (steps of 0.02 in ln V), and the shape and atoms relaxed, in the same magnetic order, the pressure changes by +0.86 and −0.79 GPa, which is a bulk modulus of 41.4 GPa. Each 1% of volume changes a by 0.36% and c by 0.27%.", "The integral of the spin density's size, which is 0.53 μB per atom, changes by −0.97% when squeezed and by +0.80% when stretched, so d ln m/d ln V is 0.44. The net moment doesn't change.", "The remaining notes are on the crystal's structure and ground state.", "The Fe ions lie on a symmetry axis and, by a rough count from the net moment, may have their d level partly filled. Uniform strains that split it led to no clearly lower state, but no run started from a Jahn–Teller distortion that alternates from ion to ion. So r²SCAN+U could have missed a gap that needs such a distortion, or an order of the orbitals or charges.", "The crystal comes out as a metal with its U, which suits insulators: a U favours moments, and an order of charges or orbitals that would open a gap can be missed."]}, "run_times": {"this_property": ["r²SCAN+U relaxation in a fixed cell, 5 runs (34 atoms, 6×6×6 k-mesh, spin-polarised): from 2.5 min (5 steps) to 4.7 min (9 steps) on 16 vCPUs (AMD EPYC), summing to 18 min."]}}